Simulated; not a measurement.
{"series": "RhH(PF3)3* → RhH(PF3)2* + PF3*, on the clean faces of conductors", "what_changes": "the face", "about": "These values are gathered from the members' own records, and the series may have further members that aren't given here. A pair of members is compared in the methods that have both. The methods disagree on it if two put it in opposite orders, each by more than any stated margin, and it's otherwise too close to tell if one is within that margin. Signs are counted likewise. A percentage is null where the mean size is within the margin. Agreement between methods doesn't show that they're right.", "quantities": [{"quantity": "the reaction's energy, in eV", "methods_and_checks": ["Plane-wave PAW DFT. rev-vdW-DF2 made the structures and vibrations, from starts that learned potentials proposed, and r²SCAN+rVV10, optB88-vdW and RPBE are single points on those structures. optB88-vdW is close kin to rev-vdW-DF2, so their agreement shows little, and RPBE has no dispersion, so it binds large fragments too weakly. A star marks what is adsorbed. Each fragment is alone in its cell on a clean face, where a film that grows is crowded and rough. Energies are electronic, with no zero-point energy unless they say so. Against 9 binding energies of H, O and small molecules on Ru, Rh and Ir, derived from measurements, the mean absolute error was 0.33 eV (29% of the mean size) in rev-vdW-DF2, 0.49 (43%) in r²SCAN+rVV10, 0.33 (29%) in optB88-vdW and 0.29 (25%) in RPBE. In rev-vdW-DF2, all of them were too strong. RPBE's error is mostly that of NH₃ and two alkanes, which it binds too weakly or not at all. In rev-vdW-DF2, 7 differences between them of over 0.2 eV (0.61 on average) were 25% off, and 100% had the right sign. So rev-vdW-DF2 missed our pass mark (0.2 eV and 25%, with differences under 50% off and 85% right in sign). Trends between faces are barely tested. No measured case had a halogen, a precursor or a large ligand, or was on Mo or a compound. In all 26 whole reactions that were checked against tabulated enthalpies (of metal halides, carbonyls and RuO₄), all four methods put the way from the gaseous precursor to the film too far uphill, by a mean 1.6 to 1.9 eV a molecule (47% to 57% of the mean size). Their spread doesn't show this error, and how it's shared among the steps is unknown."], "members": [{"member": "MnP-type RhSi(011)", "rev-vdW-DF2": -0.58, "r²SCAN+rVV10": -0.6, "optB88-vdW": -0.58, "RPBE": -0.67}, {"member": "Rh(111)", "note": "RhH(PF3)2* has a ligand that touches its Rh only by another atom than the usual P, which is 3.41 Å away.", "rev-vdW-DF2": -0.58, "r²SCAN+rVV10": -0.74, "optB88-vdW": -0.6, "RPBE": -0.65}, {"member": "RhAl(110)", "rev-vdW-DF2": -0.69, "r²SCAN+rVV10": -0.75, "optB88-vdW": -0.66, "RPBE": -0.88}], "agreement": {"margin": 0.05, "all methods but RPBE": {"on_each_member's_sign": {"agree": 3, "disagree": 0}, "on_each_pair's_order": {"agree": 1, "disagree": 0, "too_close_to_tell": 2}}, "all methods": {"on_each_member's_sign": {"agree": 3, "disagree": 0}, "on_each_pair's_order": {"agree": 1, "disagree": 0, "too_close_to_tell": 2}}, "r²SCAN+rVV10 against rev-vdW-DF2": {"on_each_member's_sign": {"agree": 3, "disagree": 0}, "on_each_pair's_order": {"agree": 1, "disagree": 0, "too_close_to_tell": 2}, "mean_difference": -0.08, "mean_absolute_difference_as_percent_of_the_mean_size": 13.0, "mean_absolute_difference_in_changes_between_members_as_percent_of_their_mean_size": 127.3}, "optB88-vdW against rev-vdW-DF2": {"on_each_member's_sign": {"agree": 3, "disagree": 0}, "on_each_pair's_order": {"agree": 2, "disagree": 0, "too_close_to_tell": 1}, "mean_difference": 0.00333, "mean_absolute_difference_as_percent_of_the_mean_size": 2.7, "mean_absolute_difference_in_changes_between_members_as_percent_of_their_mean_size": 45.5}, "RPBE against rev-vdW-DF2": {"on_each_member's_sign": {"agree": 3, "disagree": 0}, "on_each_pair's_order": {"agree": 2, "disagree": 0, "too_close_to_tell": 1}, "mean_difference": -0.117, "mean_absolute_difference_as_percent_of_the_mean_size": 18.9, "mean_absolute_difference_in_changes_between_members_as_percent_of_their_mean_size": 109.1}}}, {"quantity": "the barrier, as the rise from the reactants to the highest of them, the top and the products, in eV", "methods_and_checks": ["Plane-wave PAW DFT. rev-vdW-DF2 made the structures and vibrations, from starts that learned potentials proposed, and r²SCAN+rVV10, optB88-vdW and RPBE are single points on those structures. optB88-vdW is close kin to rev-vdW-DF2, so their agreement shows little, and RPBE has no dispersion, so it binds large fragments too weakly. A star marks what is adsorbed. Each fragment is alone in its cell on a clean face, where a film that grows is crowded and rough. Energies are electronic, with no zero-point energy unless they say so. Against 15 barriers of small molecules on Ru, Rh, Ir and NiAl, derived from measurements (three are those of functionals that match molecular beams, one of them RPBE), the mean absolute error was 0.41 eV (46% of the mean size) in rev-vdW-DF2, 0.50 (55%) in r²SCAN+rVV10, 0.35 (39%) in optB88-vdW and 0.16 (18%) in RPBE. On average rev-vdW-DF2 put the 7 from the gas 0.56 eV (77%) too low, the 5 splittings on the surface 0.29 eV (31%) too low and the 3 recombinations 0.28 eV (22%) too high. In rev-vdW-DF2, 29 differences between them of over 0.2 eV (0.87 on average) were 58% off, and 86% had the right sign. So rev-vdW-DF2 missed our pass mark (0.2 eV and 25%, with differences under 50% off and 85% right in sign). RPBE met it. Trends between faces are barely tested. No measured case had a halogen, a precursor or a large ligand, or was on Mo or a silicide. In all 26 whole reactions that were checked against tabulated enthalpies (of metal halides, carbonyls and RuO₄), all four methods put the way from the gaseous precursor to the film too far uphill, by a mean 1.6 to 1.9 eV a molecule (47% to 57% of the mean size). Their spread doesn't show this error, and how it's shared among the steps is unknown."], "members": [{"member": "MnP-type RhSi(011)", "note": "The Rh–P distance is already 3.05 Å in the minimum before this saddle, which is past what counts as a bond.", "rev-vdW-DF2": 0.32, "r²SCAN+rVV10": 0.37, "optB88-vdW": 0.34, "RPBE": 0.47}, {"member": "Rh(111)", "note": "In DFT a rough band between a minimum of the reactants and one of the products showed no saddle above both, so the top is the highest minimum on it. RhH(PF3)2* has a ligand that touches its Rh only by another atom than the usual P, which is 3.41 Å away.", "rev-vdW-DF2": 0.02, "r²SCAN+rVV10": 0.01, "optB88-vdW": 0.04, "RPBE": 0.02}, {"member": "RhAl(110)", "rev-vdW-DF2": 0.77, "r²SCAN+rVV10": 0.92, "optB88-vdW": 0.71, "RPBE": 0.67}], "agreement": {"margin": 0.05, "all methods but RPBE": {"on_each_member's_sign": {"agree": 2, "disagree": 0, "too_close_to_tell": 1}, "on_each_pair's_order": {"agree": 3, "disagree": 0}}, "all methods": {"on_each_member's_sign": {"agree": 2, "disagree": 0, "too_close_to_tell": 1}, "on_each_pair's_order": {"agree": 3, "disagree": 0}}, "r²SCAN+rVV10 against rev-vdW-DF2": {"on_each_member's_sign": {"agree": 2, "disagree": 0, "too_close_to_tell": 1}, "on_each_pair's_order": {"agree": 3, "disagree": 0}, "mean_difference": 0.0633, "mean_absolute_difference_as_percent_of_the_mean_size": 18.9, "mean_absolute_difference_in_changes_between_members_as_percent_of_their_mean_size": 21.3}, "optB88-vdW against rev-vdW-DF2": {"on_each_member's_sign": {"agree": 2, "disagree": 0, "too_close_to_tell": 1}, "on_each_pair's_order": {"agree": 3, "disagree": 0}, "mean_difference": -0.00667, "mean_absolute_difference_as_percent_of_the_mean_size": 9.0, "mean_absolute_difference_in_changes_between_members_as_percent_of_their_mean_size": 10.7}, "RPBE against rev-vdW-DF2": {"on_each_member's_sign": {"agree": 2, "disagree": 0, "too_close_to_tell": 1}, "on_each_pair's_order": {"agree": 3, "disagree": 0}, "mean_difference": 0.0167, "mean_absolute_difference_as_percent_of_the_mean_size": 22.5, "mean_absolute_difference_in_changes_between_members_as_percent_of_their_mean_size": 33.3}}}]}